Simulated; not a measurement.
{"formula": "ZrRuGe", "space_group": "Ima2", "property": "orbital make-up of the electronic states", "method": {"name": "r²SCAN, with Löwdin's projections of the states", "program": "our DFT code", "known_error": "In our tests on 61 crystals, our DFT code and VASP agreed within 0.05 eV on a centre and 1 point on a share nine times in ten, but another choice of orbitals often changes a share by 10 to 60% of itself, and typically moves a centre by 0.1 eV, or by 0.3 for an early metal's d and 0.7 for a metal's p."}, "notes": ["Our DFT code projects the states on free atoms' orbitals, made orthogonal by Löwdin's method, and our own script averages over energy, so counts and shares are approximate.", "A shell's centre is the mean energy of the middle 80% of its filled states, over all its element's atoms, and its marks are the means around their 10% and 90% points. Its count includes its share of the bonds, so a formally empty shell has one too.", "Energies are from the Fermi level, and states are counted down to −12 eV, or −17 for Zr 4d, Ge 4s and Ge 4p. A shell may have gaps between its marks, so its centre is a mean and needn't be a level. Weight in a distant band can pull a mark far out, and the centre too.", "Densities of states are of both spins, and are converged to about 5%, except beside narrow peaks and in dips. Those at the Fermi level are averaged over about 0.1 eV, so beside a steep edge they take in its tail.", "The rest of the states lies in shells that aren't named, such as most elements' outer s, or in no orbital, as between the atoms. Most metals' empty p shells aren't projected on, so their neighbours' counts and shares take in part of that weight."], "structure": {"cell": {"a": 7.506, "b": 11.668, "c": 6.779}, "sites": [["Zr", "4b", 0.25, 0.0017, 0], ["Zr", "4b", 0.25, 0.2216, 0.3542], ["Zr", "4b", 0.25, 0.6961, 0.8832], ["Ru", "4a", 0, 0, 0.3378], ["Ru", "8c", 0.0299, 0.6231, 0.2052], ["Ge", "4b", 0.25, 0.0273, 0.5893], ["Ge", "8c", 0.0056, 0.6674, 0.5803]], "relaxed_in": "r²SCAN", "starting_structure": "a calculated one from the Materials Project"}, "values": {"filled_shells": {"Zr 4d": {"electrons_per_atom": 3.0, "centre_eV": -2.61, "lower_mark_eV": -6.5, "upper_mark_eV": -0.7}, "Ru 4d": {"electrons_per_atom": 7.4, "centre_eV": -2.45, "lower_mark_eV": -4.6, "upper_mark_eV": -0.9}, "Ge 4s": {"electrons_per_atom": 1.3, "centre_eV": -9.56, "lower_mark_eV": -10.3, "upper_mark_eV": -6.3}, "Ge 4p": {"electrons_per_atom": 2.9, "centre_eV": -3.53, "lower_mark_eV": -5.4, "upper_mark_eV": -1.2}}, "states_at_the_fermi_level_per_eV_per_atom": 0.34, "mean_states_per_eV_per_atom_in_ranges_from_the_fermi_level": {"−1.5 to 0 eV": 0.73, "−0.3 to 0 eV": 0.46, "0 to 0.3 eV": 0.27, "0 to 1.5 eV": 0.56}, "shares_at_the_fermi_level_percent": {"Ru 4d": 50, "Zr 4d": 31, "Ge 4p": 12, "Ge 4s": 1, "the rest": 6}, "states_at_the_fermi_level_per_eV_per_atom_of_its_element": {"Zr 4d": 0.32, "Ru 4d": 0.52, "Ge 4s": 0.01, "Ge 4p": 0.12}}, "ground_state": {"method": "r²SCAN", "program": "our DFT code", "energy_above_hull_meV_per_atom": 0, "magnetic_order": "none"}, "notes_on_the_results": {"notes": ["Within 1.5 eV of the Fermi level the density of states, per eV and atom and averaged over about 0.1 eV, is highest (1.13) at −1.45 eV. It stays above half of that from −2.83 to −0.78 eV. Within 1.5 eV of the Fermi level it is lowest (0.26) at +0.15 eV."]}, "run_times": {"this_property": ["Our DFT code, r²SCAN single point with density of states (18 atoms, 6×6×6 k-mesh, 11×11×11 k-mesh for the density of states): 99 s on 16 vCPUs (AMD EPYC)."]}}